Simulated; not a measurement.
{"formula": "FeTa2O6", "space_group": "P4_2/mnm", "property": "Raman spectrum", "method": {"name": "harmonic modes at Γ, from force constants by displacements in r²SCAN+U", "program": "The DFT code, with our own scripts for the modes and their symmetries", "known_error": "In our tests on 11 magnets with a gap, ten of them with a U, half of 62 measured Raman lines were met within 1.2%, and nine in ten within 3.8%."}, "notes": ["Only a few kinds of bond are examined in naming a mode's motion, so it may also stretch others.", "The magnetic order has less symmetry than the atoms, and the modes are averaged over its domains, so any splitting that it causes is left out.", "Scattering by magnons is left out.", "The values leave out spin–orbit coupling.", "The remaining notes are on the crystal's structure and ground state.", "In our tests on oxides, the gap in r²SCAN with a U missed measured ones by 0.5 eV on average, and was about as often too wide as too narrow.", "r²SCAN+U can choose the wrong magnetic order, or give one to a crystal that really has none."], "structure": {"cell": {"a": 4.77, "c": 9.204}, "sites": [["Fe", "2a", 0, 0, 0], ["Ta", "4e", 0, 0, 0.3307], ["O", "4f", 0.3116, 0.3116, 0], ["O", "8j", 0.2932, 0.2932, 0.32]], "relaxed_in": "r²SCAN+U (U = 2.5 eV on Fe)", "starting_structure": "a measured one from the Crystallography Open Database"}, "values": {"lines_allowed_by_symmetry": 16, "strongest_line_cm-1": null, "strongest_line_percent_of_area": null, "strongest_line_efficiency_1e-9_per_cm_per_sr": null, "total_efficiency_1e-9_per_cm_per_sr": null, "lines": [{"frequency_cm-1": 36, "symmetry": "Eg", "kinetic_energy_and_motion": "Ta 99%"}, {"frequency_cm-1": 127, "symmetry": "B1g", "kinetic_energy_and_motion": "O 100%"}, {"frequency_cm-1": 173, "symmetry": "Eg", "kinetic_energy_and_motion": "O 56%, Ta 44%"}, {"frequency_cm-1": 203, "symmetry": "B2g", "kinetic_energy_and_motion": "Ta 85%"}, {"frequency_cm-1": 216, "symmetry": "Eg", "kinetic_energy_and_motion": "Ta 50%, O 50%"}, {"frequency_cm-1": 234, "symmetry": "A1g", "kinetic_energy_and_motion": "Ta 98%"}, {"frequency_cm-1": 308, "symmetry": "B1g", "kinetic_energy_and_motion": "O 100%"}, {"frequency_cm-1": 402, "symmetry": "Eg", "kinetic_energy_and_motion": "O 94%; stretches Fe–O"}, {"frequency_cm-1": 449, "symmetry": "Eg", "kinetic_energy_and_motion": "O 100%; stretches Ta–O"}, {"frequency_cm-1": 455, "symmetry": "A1g", "kinetic_energy_and_motion": "O 98%; stretches Fe–O"}, {"frequency_cm-1": 509, "symmetry": "B2g", "kinetic_energy_and_motion": "O 93%; stretches Fe–O"}, {"frequency_cm-1": 577, "symmetry": "Eg", "kinetic_energy_and_motion": "O 100%; stretches Ta–O"}, {"frequency_cm-1": 634, "symmetry": "A1g", "kinetic_energy_and_motion": "O 100%; stretches Ta–O"}, {"frequency_cm-1": 664, "symmetry": "B2g", "kinetic_energy_and_motion": "O 94%; stretches Ta–O and Fe–O"}, {"frequency_cm-1": 665, "symmetry": "A1g", "kinetic_energy_and_motion": "O 100%; stretches Fe–O and Ta–O"}, {"frequency_cm-1": 890, "symmetry": "B2g", "kinetic_energy_and_motion": "O 99%; stretches Ta–O"}], "optical_modes_by_where_symmetry_allows_them": {"Raman": "4A1g + 2B1g + 4B2g + 6Eg", "infrared": "4A2u + 8Eu", "neither Raman nor infrared": "A1u + 2A2g + 5B1u + B2u"}}, "ground_state": {"method": "r²SCAN+U", "program": "dft", "energy_above_hull_meV_per_atom": 0, "magnetic_order": "antiferromagnetic"}, "notes_on_the_results": {"notes": ["The lines' areas aren't calculated. The DFT code gives a magnet's only in a GGA, and in PBEsol without a U this one has no gap, or almost none.", "A separate calculation of its harmonic spectrum, by frozen waves, found no imaginary mode at its own wavevectors."]}, "run_times": {"this_property": ["r²SCAN+U finite-difference Γ-point phonons with their ground state (36 atoms, 32 k-points, spin-polarised): 29 min on 16 vCPUs (Intel Xeon).", "PBEsol single point (36 atoms, 24 k-points, spin-polarised): 21 s on 4 vCPUs (Intel Xeon).", "Together these used 7.7 vCPU-hours."]}}